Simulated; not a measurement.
{"formula": "Y5ScN6", "space_group": "C2/m", "property": "phonon spectrum", "method": {"name": "harmonic phonons by finite displacements in r²SCAN", "program": "The DFT code for the forces and phonopy 4.13 for the interpolation, with our own scripts for the force constants and sums", "known_error": "In our tests of r²SCAN on insulators without moments, the highest optical frequency at Γ, without any longitudinal shift, was typically 1.3% from the measured one (91 crystals) and the entropy at 298 K 1.2% (62), with nine in ten within about 6 and 4%, but one soft polar mode was 30% too low."}, "notes": ["The force constants are from frozen waves at 6 distinct wavevectors, on a superlattice that is at least 11 Å across.", "The LO–TO splitting is from Born charges and ε∞ found by perturbation theory with r²SCAN.", "The sums over the modes are given whether or not the crystal survives to each temperature, and leave out anharmonicity and thermal expansion.", "An instability between the calculated wavevectors could be missed, as could a weak one to a uniform strain.", "The Debye temperature is that of a Debye spectrum with the same mean frequency, and can lie far from the usual one, which rests on the sound waves.", "The dispersion's lines are in the reciprocal axes of the conventional cell, and run from Γ up to the wave that doubles the primitive cell. A point with * is interpolated, which is least sure for the lowest branches, and can make a real mode imaginary. At ζ = 0 the longitudinal modes have their shift for that direction.", "Wavevectors q are in the reciprocal axes of the conventional cell. After ≡ comes the shortest equivalent one."], "structure": {"cell": {"a": 5.923, "b": 10.26, "c": 5.92, "beta": 109.47}, "sites": [["Y", "2a", 0, 0, 0], ["Y", "4g", 0, 0.335, 0], ["Y", "4h", 0, 0.1669, 0.5], ["Sc", "2d", 0, 0.5, 0.5], ["N", "4i", 0.2568, 0, 0.7452], ["N", "8j", 0.2443, 0.3375, 0.7455]], "relaxed_in": "r²SCAN", "starting_structure": "a calculated one from the Alexandria database"}, "values": {"has_imaginary_modes": false, "highest_frequency_cm-1": 596, "optical_frequencies_at_gamma_cm-1": [118, 139, 140, 155, 156, 159, 165, 179, 199, 201, 221, 222, 235, 251, 257, 269, 270, 320, 329, 341, 407, 407, 412, 413, 418, 427, 430, 436, 482, 509, 511, 514, 586], "frequencies_at_zone_boundary_cm-1": {"q = (1, 0, 0) ≡ (0, 1, 0)": [102, 110, 129, 133, 140, 142, 155, 162, 175, 177, 195, 198, 217, 221, 228, 250, 255, 290, 302, 304, 315, 331, 344, 348, 378, 402, 404, 413, 424, 434, 476, 494, 507, 559, 592, 593], "q = (0, 0, 1/2)": [106, 106, 108, 109, 156, 162, 164, 173, 195, 200, 210, 213, 213, 238, 250, 256, 261, 262, 296, 299, 309, 310, 380, 386, 401, 407, 417, 423, 434, 436, 482, 510, 510, 513, 590, 590], "q = (1/2, 1/2, 0)": [115, 117, 129, 132, 153, 157, 167, 170, 179, 183, 186, 196, 220, 234, 251, 253, 262, 264, 296, 302, 333, 335, 352, 369, 377, 398, 404, 419, 429, 432, 490, 519, 524, 527, 567, 589], "q = (1/2, 1/2, 1/2)": [125, 130, 131, 133, 139, 144, 152, 156, 161, 168, 179, 182, 225, 228, 238, 248, 250, 293, 298, 300, 320, 333, 338, 359, 366, 371, 388, 399, 413, 413, 475, 510, 544, 549, 578, 589], "q = (1, 0, 1/2) ≡ (0, 1, 1/2)": [135, 137, 138, 150, 151, 153, 157, 159, 161, 165, 179, 186, 238, 239, 239, 256, 260, 268, 308, 312, 315, 333, 342, 358, 380, 380, 384, 398, 413, 434, 500, 522, 542, 545, 560, 566]}, "dispersion_cm-1": {"(ζ, 0, 0)": {"ζ = 0": [0, 0, 0, 136, 139, 143, 155, 156, 163, 179, 181, 199, 221, 222, 230, 251, 257, 266, 269, 320, 329, 341, 398, 407, 412, 413, 417, 418, 429, 436, 482, 509, 511, 514, 571, 586], "ζ = 1/2*": [102, 107, 143, 145, 155, 156, 158, 160, 168, 183, 201, 202, 221, 241, 248, 257, 259, 267, 294, 297, 332, 341, 346, 363, 388, 392, 398, 424, 426, 434, 490, 512, 521, 548, 556, 592], "ζ = 1": [102, 110, 129, 133, 140, 142, 155, 162, 175, 177, 195, 198, 217, 221, 228, 250, 255, 290, 302, 304, 315, 331, 344, 348, 378, 402, 404, 413, 424, 434, 476, 494, 507, 559, 592, 593]}, "(0, ζ, 0)": {"ζ = 0": [0, 0, 0, 118, 140, 143, 155, 159, 165, 179, 199, 199, 201, 221, 235, 251, 257, 267, 270, 320, 329, 341, 399, 407, 407, 413, 418, 427, 430, 436, 482, 498, 511, 513, 575, 586], "ζ = 1/2*": [62, 74, 118, 134, 144, 149, 157, 159, 170, 170, 200, 205, 209, 212, 218, 248, 257, 273, 293, 309, 325, 340, 382, 384, 385, 409, 416, 424, 425, 432, 459, 463, 531, 565, 572, 587], "ζ = 1": [102, 110, 129, 133, 140, 142, 155, 162, 175, 177, 195, 198, 217, 221, 228, 250, 255, 290, 302, 304, 315, 331, 344, 348, 378, 402, 404, 413, 424, 434, 476, 494, 507, 559, 592, 593]}, "(0, 0, ζ)": {"ζ = 0": [0, 0, 0, 135, 139, 147, 155, 156, 165, 179, 183, 199, 221, 222, 226, 251, 257, 266, 269, 320, 328, 341, 399, 407, 412, 413, 417, 418, 429, 436, 482, 509, 511, 514, 570, 586], "ζ = 1/4*": [63, 64, 117, 132, 133, 157, 158, 169, 171, 180, 198, 207, 211, 239, 242, 254, 254, 270, 271, 299, 325, 328, 394, 395, 407, 409, 415, 421, 435, 436, 482, 510, 511, 513, 578, 590], "ζ = 1/2": [106, 106, 108, 109, 156, 162, 164, 173, 195, 200, 210, 213, 213, 238, 250, 256, 261, 262, 296, 299, 309, 310, 380, 386, 401, 407, 417, 423, 434, 436, 482, 510, 510, 513, 590, 590]}}, "density_of_states": {"bin_width_cm-1": 40, "percent_of_modes": [0, 1, 3, 15, 13, 8, 8, 8, 6, 10, 10, 3, 4, 5, 6]}, "mean_frequency_cm-1": 304, "mean_frequency_by_element_cm-1": {"Y": 192, "Sc": 224, "N": 411}, "debye_temperature_of_the_mean_frequency_K": 583, "widest_gap_cm-1": 0, "zero_point_energy_meV_per_atom": 56.5, "vibrational_free_energy_meV_per_atom": {"50 K": 56, "100 K": 55, "200 K": 46, "298 K": 28, "600 K": -63, "1000 K": -242}, "vibrational_entropy_J_per_K_mol_atoms": {"50 K": 0.8, "100 K": 4.4, "200 K": 13.3, "298 K": 20.8, "600 K": 36.5, "1000 K": 48.8}, "isochoric_heat_capacity_J_per_K_mol_atoms": {"50 K": 2.4, "100 K": 8.6, "200 K": 16.9, "298 K": 20.5, "600 K": 23.7, "1000 K": 24.5}, "isochoric_specific_heat_at_298_K_J_per_g_K": 0.429, "mean_on_site_force_constant_N_per_m": {"Y": 218, "Sc": 159, "N": 148}, "rms_displacement_along_one_axis_at_298_K_Å": {"Y": 0.058, "Sc": 0.075, "N": 0.072}, "rms_displacement_along_one_axis_at_0_K_Å": {"Y": 0.033, "Sc": 0.045, "N": 0.057}, "rms_displacement_by_axis_at_298_K_Å": {"Y": {"a": 0.058, "b": 0.058, "c": 0.058}, "Sc": {"a": 0.074, "b": 0.075, "c": 0.074}, "N": {"a": 0.071, "b": 0.072, "c": 0.072}}}, "ground_state": {"method": "r²SCAN", "program": "dft", "energy_above_hull_meV_per_atom": 35, "magnetic_order": "none"}, "notes_on_the_results": {"notes": ["The optical frequencies at Γ are without the shift of the longitudinal modes, which takes none above the highest.", "The zone's boundary is listed only where a wave doubles the cell. The softest mode there has 61% of its kinetic energy on Y and 35% on Sc. Sc moves furthest.", "The spectrum has no gap wider than 6 cm⁻¹.", "The remaining notes are on the crystal's structure and ground state.", "At its size, the gap in r²SCAN is typically 20 to 40% too narrow, by our tests, and can be under half the real one."]}, "run_times": {"this_property": ["r²SCAN single point (12 atoms, 288 k-points): 25 s on 4 vCPUs (AMD EPYC).", "r²SCAN single point, 99 runs: from 11 s (12 atoms, 288 k-points) to 47 s (24 atoms, 144 k-points) on 16 vCPUs (AMD EPYC), summing to 46 min.", "r²SCAN DFPT permittivity and Born charges with their ground state (12 atoms, 135 k-points, 525-point k-mesh for the density and further k-points of its own for the field's response): 82 s on 16 vCPUs (AMD EPYC).", "phonopy, phonon spectrum and thermal properties from given force constants (12 atoms): 5 s on 4 vCPUs (AMD EPYC).", "phonopy, phonon density of states from given force constants (12 atoms): 2 s on 4 vCPUs (AMD EPYC).", "phonopy, phonon dispersion from given force constants (12 atoms): 1 s on 4 vCPUs (AMD EPYC).", "Together these used 13 vCPU-hours."]}}